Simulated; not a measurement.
{"formula": "Hf3Se2", "space_group": "I4/mmm", "property": "orbital make-up of the electronic states", "method": {"name": "r²SCAN+rVV10, with Löwdin's projections of the states", "program": "our DFT code", "known_error": "In our tests on 61 crystals, our DFT code and VASP agreed within 0.05 eV on a centre and 1 point on a share nine times in ten, but another choice of orbitals often changes a share by 10 to 60% of itself, and typically moves a centre by 0.1 eV, or by 0.3 for an early metal's d and 0.7 for a metal's p."}, "notes": ["Our DFT code projects the states on free atoms' orbitals, made orthogonal by Löwdin's method, and our own script averages over energy, so counts and shares are approximate.", "A shell's centre is the mean energy of the middle 80% of its filled states, over all its element's atoms, and its marks are the means around their 10% and 90% points. Its count includes its share of the bonds, so a formally empty shell has one too.", "Energies are from the Fermi level, and states are counted down to −17 eV. A shell may have gaps between its marks, so its centre is a mean and needn't be a level. Weight in a distant band can pull a mark far out, and the centre too.", "Densities of states are of both spins, and are converged to about 5%, except beside narrow peaks and in dips. Those at the Fermi level are averaged over about 0.1 eV, so beside a steep edge they take in its tail.", "The rest of the states lies in shells that aren't named, such as most elements' outer s, or in no orbital, as between the atoms. Most metals' empty p shells aren't projected on, so their neighbours' counts and shares take in part of that weight.", "These states are calculated without spin–orbit coupling, which would split Hf 5d and Se 4p."], "values": {"filled_shells": {"Hf 5d": {"electrons_per_atom": 3.1, "centre_eV": -2.29, "lower_mark_eV": -7.2, "upper_mark_eV": -0.5}, "Se 4p": {"electrons_per_atom": 4.5, "centre_eV": -4.63, "lower_mark_eV": -6.4, "upper_mark_eV": -2.7}}, "states_at_the_fermi_level_per_eV_per_atom": 0.3, "mean_states_per_eV_per_atom_in_ranges_from_the_fermi_level": {"−1.5 to 0 eV": 0.73, "−0.3 to 0 eV": 0.3, "0 to 0.3 eV": 0.3, "0 to 1.5 eV": 0.45}, "shares_at_the_fermi_level_percent": {"Hf 5d": 87, "Se 4p": 7, "the rest": 6}, "states_at_the_fermi_level_per_eV_per_atom_of_its_element": {"Hf 5d": 0.43, "Se 4p": 0.053}}, "structure": {"cell": {"a": 3.542, "c": 16.819}, "sites": [["Hf", "2a", 0, 0, 0], ["Hf", "4e", 0, 0, 0.393], ["Se", "4e", 0, 0, 0.1692]], "relaxed_in": "r²SCAN+rVV10", "starting_structure": "a calculated one from the Alexandria database"}, "ground_state": {"method": "r²SCAN+rVV10", "program": "our DFT code", "energy_above_hull_meV_per_atom": 39, "magnetic_order": "none"}, "notes_on_the_results": {"notes": ["Within 1.5 eV of the Fermi level the density of states, per eV and atom and averaged over about 0.1 eV, is highest (1.14) at −1.25 eV. It stays above half of that from −1.43 to −0.48 eV. Within 1.5 eV of the Fermi level it is lowest (0.29) at +0.15 eV."]}, "run_times": {"this_property": ["Our DFT code, r²SCAN+rVV10 single point with density of states (5 atoms, 10×10×10 k-mesh, 19×19×19 k-mesh for the density of states): 17 s on 16 vCPUs (AMD EPYC)."]}}